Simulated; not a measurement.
{"property": "binding energies and charge levels of a defect pair", "host": "wurtzite ZnO", "formula": "ZnO", "space_group": "P6_3mc", "defect": "Ga on a site of Zn next to Mg on a site of Zn", "symbol": "Ga_Zn–Mg_Zn", "method": "The defects' values and the gaps are calculated by DFT, and not measured. The main ones are the hybrid HSE06's, with PBE0's and r²SCAN's beside them where those were obtained. The program is the DFT code, a plane-wave PAW code, at 420 eV, with one mean-value k-point in each supercell. In every functional the cell is held at r²SCAN's lattice, and the host's sites and the distances between them are r²SCAN's. At each charge r²SCAN relaxed many starts in the small cell (sites, bonds made or broken, spins and random moves), and the best of those in the main cell. HSE06 then relaxed the best few at the charges that might be stable, with further starts where a carrier might settle on one atom. PBE0, whose gap is wider, relaxed HSE06's lowest states again. Charged cells have Kumagai and Oba's correction (Phys. Rev. B 89, 195205), by our own code, with the static permittivity. Band edges are the perfect crystal's in the same functional, a hybrid's from a coarse mesh plus r²SCAN's change to a fine one, and they aren't shifted to the measured gap. As a check of the size, r²SCAN's lowest structures were relaxed again in the large cell. There is no spin–orbit coupling, dispersion term or vibrational energy. Each run's spin is collinear and fixed. Open shells with no net spin were tried only on dangling bonds in a covalent crystal, or where some moments had turned over by themselves. Holes on separate anions were mostly tried only with parallel spins, so their net spin is undecided.", "known_error": "Against 60 measured levels of pairs, most of them in Si and none a deep one in an oxide, this method's HSE06 missed by 0.09 eV on average and by at most 0.42, so close levels or spins may be in the wrong order, and 14 of the 60 came out metastable or at or beyond a band's edge. Against 18 measured binding energies HSE06 missed by 0.21 eV on average and by at most 0.74, nearly always binding too strongly. Other functionals' values weren't checked against measurements. Levels in wide-gap oxides and nitrides are probably less sure, since they move with the share of exact exchange. The large cell moved about 95% of r²SCAN's levels and bindings by 0.09 eV or less, though it tends to move a layered host's further. Searching 61 defects again, with three times the random moves, found a lower state in HSE06 for 5 of them, by 0.2 to 0.5 eV, and at 7 of 183 stable charges.", "definitions": "The two parts are nearest neighbours of their kinds of site, and an interstitial lies beside its partner or on an atom beside it. A binding energy is the separate parts' energy less the pair's, so it's positive where they attract. At a fixed charge the parts share it in the cheapest way that their counted states allow, which may leave a hole (h⁺) or an electron (e⁻) to the crystal. At a given Fermi level each has its own stable charge, and electrons come and go at that level. A neutral defect is the lowest of its neutral state and its charged ones with their carriers given to the crystal, at the band's edge or self-trapped. Each charge has the lowest sites, shape and spin that were found for it, so a level may join states on unlike sites. Levels are thermodynamic. Stable charges, structures and unlabelled values are HSE06's. A level at or just beyond an edge is of a localised state, and may lie inside the real gap, above all where HSE06's is too narrow. Another functional's values are for the same charges, from its own valence band, and may lie outside its own gap. They're left out where no such state was obtained in it, or its lowest isn't counted. A state isn't counted if a carrier has over 30% of its weight spread on the far half of the atoms, so shallow, hydrogen-like levels are missing, and such a donor or acceptor shows as charged across the gap. Nor is one in which the host breaks down at an extreme charge, by joining its anions with more holes than the parts bring or by further atoms leaving their sites, though most that have a milder charge's shape do count, as do most pairs with v_O at +2. Such states weren't searched in full. A state's energy is its cell's less the perfect cell's, with its electrons exchanged at the valence band's top and no reservoir for its atoms. Its nearest atoms are in Å from its middle. An atom's moment is the spin in its share of the cell, which can be a neighbour's dangling bond's. A small v is a vacancy.", "notes_with_values_in_HSE06_unless_they_name_another_method": [], "band_gap_eV": {"HSE06": 2.53, "PBE0": 3.21, "r2SCAN": 1.24}, "binding_energies": {"at_fixed_charge": [{"reaction": "Ga_Zn(+1) + Mg_Zn(0) → Ga_Zn–Mg_Zn(+1)", "binding_eV": {"HSE06": -0.01, "PBE0": -0.01, "r2SCAN": -0.01, "r2SCAN_in_the_large_cell": 0.0}}], "by_fermi_level_in_HSE06": [{"fermi_level": "the valence band's top", "reaction": "Ga_Zn(+1) + Mg_Zn(0) → Ga_Zn–Mg_Zn(+1)", "binding_eV": {"HSE06": -0.01}}, {"fermi_level": "mid-gap", "reaction": "Ga_Zn(+1) + Mg_Zn(0) → Ga_Zn–Mg_Zn(+1)", "binding_eV": {"HSE06": -0.01}}, {"fermi_level": "the conduction band's bottom", "reaction": "Ga_Zn(+1) + Mg_Zn(0) → Ga_Zn–Mg_Zn(+1)", "binding_eV": {"HSE06": -0.01}}], "between_neutral_defects_in_HSE06": {"binding_eV": {"HSE06": -0.01}, "with_their_carriers_in_the_crystal": ["Ga_Zn–Mg_Zn(+1)", "Ga_Zn(+1)"]}, "further_apart_in_r2SCAN": {"charge": 1, "about": "Some pairings beyond nearest neighbours, on the nearest pair's kinds of site, each relaxed once at its spin, with no search. A negative energy means that it's bound more strongly.", "pairings": [{"sites_apart_Å": 4.56, "energy_above_the_nearest_pair_eV": {"r2SCAN": -0.02}}, {"sites_apart_Å": 4.56, "energy_above_the_nearest_pair_eV": {"r2SCAN": -0.01}}]}}, "stable_charges_in_HSE06": [1], "charge_transition_levels": [], "parts_alone": {"Ga_Zn": {"stable_charges_in_HSE06": [1], "charge_transition_levels": []}, "Mg_Zn": {"stable_charges_in_HSE06": [0], "charge_transition_levels": []}}, "states": [{"method": "HSE06", "charge": 1, "stable_for_fermi_levels_eV": [0.0, 2.53], "net_spin_μB": 0, "structure": "One Ga lies on a 4-fold site of Zn, with 4 O at 1.86 to 1.87 Å. One Mg lies on a 4-fold site of Zn, with 4 O at 1.95 to 2.00 Å. Those two atoms are 3.21 Å apart.", "energy_eV": {"HSE06": 924.895}, "of_which_Kumagai_Oba_correction_eV": 0.186, "nearest_atoms": ["Ga 0.00 -0.94 -1.30", "Mg 0.00 0.94 1.30", "O 1.53 -1.82 -1.89", "O -1.53 -1.82 -1.89", "O 0.00 0.83 -1.88", "O 0.00 -0.92 0.57", "O 1.60 1.85 0.68", "O -1.60 1.85 0.68", "O 0.00 0.92 3.26"]}], "search": {"charges_tried": [-1, 0, 1], "r2SCAN_relaxations_in_the_small_cell": 176, "r2SCAN_relaxations_in_the_main_cell": 3, "HSE06_relaxations": 1}, "host_crystal": {"lattice": "relaxed in r²SCAN", "primitive_cell_Å": ["3.2351 0.0000 0.0000", "-1.6176 2.8017 0.0000", "0.0000 0.0000 5.2112"], "atoms_Å": ["Zn 0.0000 1.8678 5.2096", "Zn 1.6176 0.9339 2.6040", "O 0.0000 1.8678 1.9767", "O 1.6176 0.9339 4.5823"], "static_permittivity_in_r2SCAN_xx_yy_zz": [8.8, 8.8, 9.7], "supercells": {"small": {"atoms": 72, "nearest_image_Å": 10}, "main": {"atoms": 140, "nearest_image_Å": 12.4, "matrix": [[2, 4, -1], [1, -3, -1], [-4, -3, -1]], "k_point": [0.23, -0.23, 0.25]}, "large": {"atoms": 280, "nearest_image_Å": 16}}}, "run_times": ["search of many r²SCAN relaxations, four at a time, in the small cell, 6 runs (72 atoms): 346 to 1,710 s each on 16 vCPUs (AMD EPYC).", "r²SCAN relaxation, in the main cell, 8 runs: 40 to 88 s each on 8 vCPUs (AMD EPYC).", "HSE06 band edges, in the primitive cell (4 atoms): 8 s on 32 vCPUs (AMD EPYC).", "r²SCAN band edges, in the primitive cell, 2 runs (4 atoms): 5 to 10 s each on 32 vCPUs (AMD EPYC).", "HSE06 relaxation, in the main cell, 2 runs: 5 to 6 s each on one H100.", "r²SCAN relaxation, in the large cell: 57 s on 32 vCPUs (AMD EPYC).", "r²SCAN relaxation, in the large cell: 5 s on one H100.", "PBE0 relaxation, in the main cell, 2 runs: 5 to 6 s each on one H100.", "PBE0 band edges, in the primitive cell (4 atoms): 7 s on 32 vCPUs (AMD EPYC)."]}